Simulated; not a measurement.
{"formula": "Sr2MnGaSe5", "space_group": "Cmc2_1", "property": "magnetic ground state among collinear orders", "method": {"name": "r²SCAN+rVV10", "program": "dft", "known_error": "On metals of V to Ni other than oxides and halides in our tests, it told rightly whether a magnet has a net moment or is an antiferromagnet in 82 of 96, made strong magnets' net moments 14% too large on average, and gave moments to 13 of 22 that have no magnetic order. Its competing phases and elements may have used any of our builds. Put on one zero, their energies agreed within 0.13 meV per atom in nine of ten, but about one magnetic run in fifty ended in another state."}, "notes": ["The moments are spins alone, and a site's is that within a sphere whose radius is about 0.4 of its atom's shortest bond.", "A label such as Se1 counts that element's sites, in the structure's order.", "The polarisation is averaged over about 0.1 eV.", "Without a U, r²SCAN+rVV10 can turn an insulating sulfide or selenide with moments into a metal, as r²SCAN did GaV₄S₈ in our tests, though most such metals had no gap in HSE06 either.", "r²SCAN+rVV10 can give a metal moments that are too large, or that the real one lacks, and can choose the wrong order."], "caution": "Some of these results are doubtful; see the notes after them.", "structure": {"cell": {"a": 3.994, "b": 17.809, "c": 12.631}, "sites": [["Sr", "4a", 0, 0.1184, 0], ["Sr", "4a", 0, 0.1327, 0.3672], ["Mn", "4a", 0, 0.2096, 0.6576], ["Ga", "4a", 0, 0.4372, 0.2512], ["Se", "4a", 0, 0.0555, 0.6393], ["Se", "4a", 0, 0.2887, 0.0251], ["Se", "4a", 0, 0.3068, 0.3066], ["Se", "4a", 0, 0.3504, 0.6794], ["Se", "4a", 0, 0.497, 0.9113]], "relaxed_in": "r²SCAN+rVV10", "starting_structure": "a calculated one from the Alexandria database"}, "values": {"magnetic_order": "ferromagnetic", "kind_of_order_is_decided_in_this_method": true, "net_moment_μB_per_formula_unit": 4.0, "magnetisation_T": 0.21, "site_moments_μB": {"Mn": 3.97, "Se1": -0.04, "Se2": -0.06, "Se3": -0.03, "Se4": -0.07}, "spin_polarisation_at_fermi_level_percent": 100, "whole_band_gap_of_the_insulating_spin_eV": 1.71, "list_of_orders": [{"order": "parallel spins", "energy_meV_per_magnetic_atom": 0}, {"order": "spins opposed in none of the Mn–Mn pairs at 3.99 Å, half at 6.78 Å and none at 9.13 Å", "energy_meV_per_magnetic_atom": 10.8}, {"order": "spins opposed in none of the Mn–Mn pairs at 3.99 Å, all at 6.78 Å and none at 9.13 Å", "energy_meV_per_magnetic_atom": 17.4}, {"order": "spins opposed in none of the Mn–Mn pairs at 3.99 Å, none at 6.78 Å and all at 9.13 Å", "energy_meV_per_magnetic_atom": 38}, {"order": "spins opposed in all of the Mn–Mn pairs at 3.99 Å, half at 6.78 Å and half at 9.13 Å", "energy_meV_per_magnetic_atom": 53}]}, "ground_state": {"method": "r²SCAN+rVV10", "program": "dft", "energy_above_hull_meV_per_atom": 61}, "notes_on_the_results": {"notes": ["By their coarse meshes of k-points, the list's energies can be several meV off.", "This is the lowest state found from eight collinear starts. The list's distances and energies, per Mn, are from rougher runs with fewer k-points, on the structure relaxed from parallel spins. With the two compared states relaxed and with the full k-points, the best other state lies 8.6 meV per Mn higher. The list leaves out further states, from +46 up.", "It is a half-metal, with its gap in the minority spin."]}}